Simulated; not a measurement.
{"formula": "NdPS", "space_group": "Pnma", "property": "band gap under pressure", "method": {"name": "r²SCAN, from cells of slightly less and more volume with the shape and atoms relaxed, at 0 K", "program": "our DFT code", "known_error": "In our tests of r²SCAN on nine mostly stiff crystals without moments, the gap's dE/d ln V was on average 1.0 eV from the measured one and its dE/dP 7 meV per GPa, though a soft crystal's error per GPa can be many times that; none of those tests used our PAW files with 4f in the core."}, "notes": ["With 4f held in the core, the band edges are those of the other electrons, and the real crystal may have a 4f level between them.", "The remaining notes are on the crystal's structure and ground state.", "Nd is calculated as trivalent, with its 4f electrons held in the core, so their moment and levels are left out. Its PAW file is pslibrary's, regenerated with an added f projector that was set by agreement with VASP."], "caution": "Some of these results are doubtful; see the notes after them.", "values": {"gap_slope_with_pressure_meV_per_GPa": 21.5, "gap_slope_with_log_volume_eV": -1.71, "least_direct_gap_slope_with_log_volume_eV": 0.88, "hydrostatic_bulk_modulus_GPa": 79.8}, "structure": {"cell": {"a": 5.586, "b": 5.517, "c": 17.196}, "sites": [["Nd", "4c", 0.0164, 0.25, 0.148], ["Nd", "4c", 0.483, 0.25, 0.8626], ["P", "8d", 0.1949, 0.5451, 0.9972], ["S", "4c", 0.0124, 0.25, 0.3175], ["S", "4c", 0.4844, 0.25, 0.6894]], "relaxed_in": "r²SCAN", "starting_structure": "a calculated one from the Materials Project"}, "ground_state": {"method": "r²SCAN", "program": "our DFT code", "energy_above_hull_meV_per_atom": 0, "band_gap_eV": 0.49, "magnetic_order_without_4f_moments": "none"}, "notes_on_the_results": {"notes": ["With 2% less and more volume (steps of 0.02 in ln V), and the shape and atoms relaxed, the pressure changes by +1.67 and −1.52 GPa, which is a bulk modulus of 79.8 GPa. Each 1% of volume changes a by 0.34%, b by 0.30% and c by 0.35%.", "The r²SCAN gap changes by +33 meV when squeezed and by −35 meV when stretched, so dE/d ln V is −1.71 eV and dE/dP is 21.5 meV per GPa.", "The least direct gap changes by −17 meV when squeezed and by +18 meV when stretched, so its dE/d ln V is 0.88 eV and its dE/dP is −11.0 meV per GPa.", "A slope of under 1 eV in the volume is within the method's error, so even its sign is unsure.", "The remaining notes are on the crystal's structure and ground state.", "Learned potentials relaxed some other structures of this formula and put them higher, and DFT didn't calculate them, so one may still be lower.", "In r²SCAN, a gap as narrow as this crystal's is often half the real one, or less."]}, "run_times": {"this_property": ["Our DFT code, r²SCAN relaxation in a fixed cell, 6 runs (24 atoms, 100 k-points): from 27 s (3 steps) to 46 s (4 steps) on 16 vCPUs (AMD EPYC), summing to 3.4 min.", "Our DFT code, r²SCAN single point with band energies, 3 runs (24 atoms, 50 k-points): from 12 s (bands at 27 k-points) to 22 s (bands at 41 k-points) on 16 vCPUs (AMD EPYC), summing to 50 s.", "Together these used 68 vCPU-minutes."]}}